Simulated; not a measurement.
{"formula": "Sr2ZnSnS5", "space_group": "Cmc2_1", "property": "band gap", "method": {"name": "HSE06, without phonons or spin–orbit coupling, but for the values that name the coupling", "program": "dft", "known_error": "In our tests on 150 semiconductors to which it gave 1 to 4 eV, HSE06 missed the measured gap by 0.3 eV on average, and was up to about 1 eV too narrow in ionic ones."}, "notes": ["The change that spin–orbit coupling makes to the gap is from HSE06 made self-consistent with it."], "values": {"band_gap_eV": 1.49, "gap_type": "direct", "valence_top_at": "Γ", "conduction_bottom_at": "Γ", "least_direct_gap_eV": 1.49, "band_gap_with_spin_orbit_eV": 1.49, "least_direct_gap_with_spin_orbit_eV": 1.49}, "structure": {"cell": {"a": 3.918, "b": 17.262, "c": 12.41}, "sites": [["Sr", "4a", 0, 0.1022, 0], ["Sr", "4a", 0, 0.1266, 0.3679], ["Zn", "4a", 0, 0.4403, 0.2404], ["Sn", "4a", 0, 0.215, 0.6543], ["S", "4a", 0, 0.0655, 0.6369], ["S", "4a", 0, 0.278, 0.0125], ["S", "4a", 0, 0.3017, 0.2956], ["S", "4a", 0, 0.3582, 0.6772], ["S", "4a", 0, 0.4983, 0.9002]], "relaxed_in": "r²SCAN", "starting_structure": "a calculated one from the Alexandria database"}, "ground_state": {"method": "r²SCAN", "program": "dft", "energy_above_hull_meV_per_atom": 44, "band_gap_eV": 0.96, "band_gap_with_spin_orbit_eV": 0.96, "magnetic_order": "none"}, "run_times": {"this_property": ["HSE06 single point with band energies (18 atoms, 60 k-points, bands at 3 k-points): 33 s on 32 vCPUs (AMD EPYC).", "HSE06 single point (18 atoms, 10 k-points): 13 s on 16 vCPUs (AMD EPYC).", "HSE06+SOC single point (18 atoms, 10 k-points): 73 s on 16 vCPUs (AMD EPYC).", "Together these used 41 vCPU-minutes."]}}